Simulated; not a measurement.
{"formula": "Fe2O3", "space_group": "R-3c", "property": "barrier to an ion's migration", "of": {"ion": "Fe", "charge": 3, "mechanism": "vacancy", "path": "the easiest"}, "method": {"name": "HSE06 in a supercell, on paths from nudged elastic bands in the learned potential PET-OMat", "program": "The DFT code, with UPET 0.3.1 and ASE 3.30 for the paths", "known_error": "In our tests on 21 barriers of charged defects in insulators, nearly all of them vacancies, HSE06 missed the measured one by 0.16 eV on average and was too low in 17, where r²SCAN missed by 0.13 eV; none of those had a charge of over 2, for which supercells err more; none of those tests was on a magnet."}, "notes": ["The barrier is the least energy, above the lowest form of one isolated vacancy, at which the hops that were found join into an endless path. The energy to make the vacancy, its binding to other defects, and zero-point motion are left out.", "The potential's own figures and the hops' lengths come from structures that the learned potential PET-OMat relaxed and DFT didn't. The potential was trained on PBE, and has no notion of charge.", "HSE06 samples the supercell's whole zone with one special k-point.", "The limiting hop is that of DFT's path, and needn't be the one that sets the potential's own barrier.", "The search follows a limited number of forms and hops, and can miss a lower path.", "Fixed settings of the search for hops, unless a run says otherwise: BFGS relaxes the defect's forms to 0.015 eV/Å or for 150 steps, whichever comes first. Each hop is first relaxed halfway along, in up to 5 of the roomiest ways past the atoms in between. Only hops that may bear on a barrier, and a few more, get a band, by one of those ways. Another way gets one only if its middle lies below that band's top, so a lower way can be missed. A band starts with 5 to 9 images between its ends, and has springs of 1 eV/Å² and the improved tangent. FIRE moves it to 0.3 eV/Å or for 25 steps, and then, with its top image climbing and looser limits for the others, to 0.04 eV/Å or for 80 steps. A band that passes a resting place is split there. A top image that hasn't settled is then moved on its own, by BFGS. A hop is given up if its ends relax to other places, if over 0.12 eV/Å is left on its top image, or if an atom jumps over 2.2 Å between images. In a larger cell BFGS relaxes each form and saddle to 0.01 eV/Å or for 110 steps, with a saddle kept from moving along its band. Any band still running 120 minutes into the search is stopped, and so is any relaxation at 180 minutes.", "Fixed settings of DFT's correction of a hop: it takes up to 10 quasi-Newton steps, which start from the potential's force constants and move no atom over 0.2 Å. They end once the next is predicted to change the energy by under 0.02 eV, or 0.06 after the last that is allowed, and that change is added. A saddle whose first forces reach 0.15 eV/Å (rms) is also tested by a step off it, if any step is left. HSE06 takes its own such steps after the semilocal functional's, from that one's geometry and force constants wherever it has settled the cell.", "The remaining notes are on the crystal's structure and ground state.", "In our tests on oxides, the gap in r²SCAN with a U missed measured ones by 0.5 eV on average, and was about as often too wide as too narrow.", "r²SCAN+U can choose the wrong magnetic order, or give one to a crystal that really has none."], "caution": "Some of these results are doubtful; see the notes after them.", "values": {"barrier_eV": 1.41, "hops_calculated_in_DFT": [{"between": "the plain vacancy and the plain vacancy", "length_Å": 3.37, "saddle_above_the_lowest_form_eV": 1.41}, {"between": "the plain vacancy and the plain vacancy", "length_Å": 2.98, "saddle_above_the_lowest_form_eV": 1.68}, {"between": "the split vacancy and the split vacancy", "atoms_move_in_step": false, "atoms_move_by_Å": [2.9, 1.98, 1.98], "saddle_above_the_lowest_form_eV": 2.48}], "energy_above_the_lowest_form_eV": {"the plain vacancy": 0.0, "the split vacancy": 0.14}, "neighbours_of_the_moving_ion": {"at_the_limiting_saddle": "3 O at 1.75 to 1.88 Å", "nearest_other_atom_there": "O at 2.24 Å", "nearest_O_there_had_they_not_moved": "1.53 to 1.85 Å", "nearest_O_when_it_is_on_its_lattice_site": "6 at 1.95 to 2.12 Å"}, "by_the_learned_potential_alone": {"barrier_without_size_correction_eV": 1.86, "energies_along_the_limiting_hop_without_size_correction_eV": [0.35, 0.69, 1.45, 1.86, 1.77, 1.87, 1.36, 0.52, 0.36], "limiting_hop_bows_by_Å": 0.5}}, "structure": {"cell": {"a": 5.048, "c": 13.785}, "sites": [["Fe", "12c", 0, 0, 0.145], ["O", "18e", 0.3055, 0, 0.25]], "relaxed_in": "r²SCAN+U (U = 2.5 eV on Fe)", "starting_structure": "a measured one from the Crystallography Open Database"}, "ground_state": {"method": "r²SCAN+U", "program": "dft", "energy_above_hull_meV_per_atom": 0, "magnetic_order": "antiferromagnetic"}, "notes_on_the_results": {"notes": ["The supercell has 80 atoms and repeats every 10.1 Å, with the crystal's lattice held. The vacancy is made by removing Fe³⁺, against a uniform background charge, so no polaron goes with it. A real vacancy may take a lower charge than that. The lattice is r²SCAN+U's, and HSE06's own could give another barrier. The potential has no notion of charge, so its own energies may be those of another charge.", "As the potential relaxes it in this supercell, without DFT, the vacancy is split, with one Fe between two empty sites that lie 4.00 Å apart (that Fe has 6 O at 2.03 Å and 6 Fe at 2.97 Å). It is 0.34 eV higher on a single site.", "The potential's figures are counted from its own lowest form, which it puts 0.35 eV below the one that is lowest in HSE06.", "The barrier isn't corrected for the strain between the defect and its periodic copies, which is often worth 0.1 eV. The potential's correction, from a cell of 320 atoms (14.8 Å), wasn't applied, since the potential misses HSE06's energy for a form or saddle here by over 0.2 eV. By a sum over point charges, the charge's interaction with its copies makes the barrier too high by about 1.5 eV divided by the static permittivity, which wasn't calculated.", "In the potential, and before any correction for the cell's size, the limiting hop has a resting place on the way, 0.10 eV below the saddle.", "For comparison, r²SCAN+U by the DFT code puts the limiting saddle 1.54 eV above the same form of the vacancy, in the same supercell, where HSE06 has 1.41.", "The supercell's net moment is 5.0 μB with the vacancy at rest, and 5.0 at the saddle, where the moving Fe has 3.6. Each was started from one pattern of spins, and other states of the spins or orbitals, which weren't searched, could shift the barrier. Hops that differ only in the spins of their two sites count as one, so another of them may be lower.", "On the vacancy as r²SCAN+U had relaxed it, HSE06 found forces of 0.08 eV/Å (rms), for which the change from relaxing, under 0.02 eV, was only estimated. On the saddle as r²SCAN+U had relaxed it, HSE06 found forces of 0.12 eV/Å (rms), and took 1 step, which moved atoms by up to 0.11 Å.", "Of 11 candidate hops, the potential has a finished band for 9. With no correction for the cell's size, it has the limiting hop's top at 1.87 eV. The lowest hops that this calculation left to the potential are one from the plain vacancy to the split vacancy, of 1.98 Å along c, with its top at 1.48 eV; one from the plain vacancy to the plain vacancy, of 2.90 Å along c, at 2.36 eV; one from the plain vacancy to the split vacancy, in which 2 atoms move, but not in step, by 2.90 and 1.98 Å, at 2.42 eV. Those with no finished band include one from the split vacancy to the split vacancy, in which 3 atoms move, by 2.98, 2.02 and 1.98 Å, whose roughly relaxed middle lies at 2.47 eV.", "HSE06's barrier was sought only for the easiest path. In the semilocal functional, the easiest path takes 1.54 eV, and joining hops into one network in all three directions takes 1.54 eV, by a calculation that rests partly on structures which only the potential relaxed.", "For such a defect a potential can be much farther from DFT than for a simple ion in a salt. To the potential this lattice is squeezed, with a mean pressure of 9.6 GPa, which can shift its own values. PET-OMat learned the oxides and fluorides of Fe with a Hubbard U. PET-OMat takes no spins as input, and learned mostly from parallel ones.", "In the supercell the potential has 1.87 eV for the saddle that limits its own easiest path, and on the same structures, with no atom moved, a second potential, MACE-MPA-0, has 1.49 eV."]}, "run_times": {"this_property": ["PBEsol+U single point (10 atoms, 3×3×3 k-mesh, spin-polarised): 3 s on 4 vCPUs (AMD EPYC 9R45).", "HSE06 single point, 11 runs (spin-polarised): from 40 s (10 atoms, 4×4×4 k-mesh) to 9.8 min (79 atoms, 1 k-point, charged cell) on 16 vCPUs (AMD EPYC), summing to 81 min.", "r²SCAN+U single point, 19 runs (spin-polarised): from 6 s (10 atoms, 4×4×4 k-mesh) to 1.9 min (79 atoms, 1 k-point, charged cell) on 4 vCPUs, summing to 15 min.", "The learned potential PET-OMat, relaxations and nudged elastic bands for a vacancy's hops, then single points of the smaller cell in MACE-MPA-0 (79 atoms, at least 9 paths, minima and saddles relaxed again with 319 atoms): 16 min on 16 vCPUs (AMD EPYC).", "The learned potential PET-OMat, finite-difference Hessian to precondition DFT's steps, 5 runs (79 atoms): 45 to 80 s each on 4 vCPUs, summing to 5.3 min.", "Together these used 27 vCPU-hours."]}}